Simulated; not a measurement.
{"subject": "a clean grain boundary", "material": "Ir (fcc)", "boundary": "Σ9 (771)/(-5-57)[1-10] asymmetric tilt boundary", "method": "Plane-wave PAW DFT in our DFT code, at 0 K, without vibrations or spin–orbit coupling. The cell is a periodic bicrystal of 61 atoms, with two equivalent boundaries about 12 Å apart. r²SCAN relaxed its atoms (to 0.01 eV/Å, from a shaken start in place of the program's test for saddles) and its third vector, with the other two held at r²SCAN's bulk lattice. The boundary's energy is the bicrystal's excess over the perfect crystal, on the same k-points in the plane. The work of separation is the energy to part one boundary into two faces in the same repeat, so it has no plastic work and no larger reconstruction. The faces are as the cut leaves them, and may keep part of the boundary. r²SCAN relaxed the faces on a coarser mesh, and their energy is on the bicrystal's. The values in PBEsol and RPBE are single points on r²SCAN's structures, scaled evenly to each method's own bulk volume. The bicrystal's mesh has 96 k-points, a Gaussian smearing of 0.15 eV is extrapolated to none, and the smooth cutoff's middle is 570 eV in r²SCAN, 450 eV in PBEsol and 450 eV in RPBE. The search for lower electronic states was on for these energies.", "search": "Potentials only proposed the structures. 6,580 trials, many with annealing, varied the grains' slide and the boundary's number of atoms, in repeats of up to 2 coincidence cells. Most ran on the learned potential NEP89, and the learned potential PET-MAD ranked the best. The first two searches, which were independent, did not end on the same energy. r²SCAN relaxed 3 candidates, and this is the lowest that ended soundly, or the simplest within 0.003 J/m² plus 0.7% of it. The cut is the weakest that the potential found among 55 flat and wavy ones, with the two weakest compared in r²SCAN.", "lab_check": "This sort missed its lab check, of clean boundaries in metals. The median of three of our higher-energy boundaries stood for a polycrystal. The energies were measured hot, and ours are at 0 K. Works of separation are unchecked.", "our_tests": "These are of samples from all our crystals. Of 62 boundaries searched again, about three times as long and from other seeds, 4 fell by 3 to 5% in energy and no other by over 1%. In 30, grains 1.7 times as thick changed the energy by 1.3% on average (at most 6.5%), and the excess volume by 0.03 Å (10% of its mean). Relaxing 13 again, with no symmetry and the program's own tolerances and test for saddles, left 12 within 0.5%, while one grain of the other transformed. On six, VASP's r²SCAN was within 3% of our DFT code's in the work of separation, and in the energy within 4%, or 0.003 J/m² for a twin of 0.02.", "doubts": ["Some of these results are doubtful; see the notes after them."], "geometry": {"disorientation_deg": 38.9, "lower_grain's_directions": {"x": "[1-10]", "y": "[1 1 -14]"}, "r²SCAN_lattice_constants_A": [3.845, 3.845, 3.845], "in_series": ["the misorientation of the (114) twin, on other planes through [1-10], at 64.8° (the plane's inclination to (114))"]}, "boundary_energy_J_m2": {"r²SCAN": 1.435, "PBEsol": 1.574, "RPBE": 1.314}, "work_of_separation_J_m2": {"r²SCAN": 4.47, "PBEsol": 4.71, "RPBE": 3.6}, "agreement": "The methods agree on the sign of the boundary's energy, and span 18% of r²SCAN's value. The methods agree on the sign of the work of separation, and span 25% of r²SCAN's value.", "r²SCAN_form": {"about": "A bond joins atoms within 3.28 Å. An atom is disturbed if its nearest shells, of twelve or more atoms, lie, as a root mean square, over a tenth of the shortest bond from their places in either grain. A hole's radius is the distance from its middle to the nearest nucleus. Counts are for one boundary.", "excess_volume_A3_per_A2": 0.3, "repeat_in_coincidence_cells": 1, "repeat's_area_A2": 36.8, "the_boundary's_plane_is": "no mirror or glide plane", "disturbed_atoms_per_nm2": 35.4, "net_bonds_missing_per_nm2": 24.5, "bonds_cut_in_separation_per_nm2": 29.9, "shortest_distances_A": {"bicrystal": {"Ir–Ir": 2.43}, "bulk": {"Ir–Ir": 2.72}}, "roomiest_hole's_radius_A": {"bicrystal": 2.15, "bulk": 1.92}}, "r²SCAN_sites": {"about": "The 12 most disturbed of the boundary's unlike sites, and then the bulk's.", "columns": ["element", "height_over_the_boundary_A", "in_each_repeat", "bonds", "shortest_bond_A", "mean_bond_A", "voronoi_volume_A3", "bader_charge_e"], "rows": [["Ir", -0.46, 1, 10, 2.66, 2.69, 15.3, -0.02], ["Ir", -0.91, 1, 11, 2.59, 2.73, 15.0, -0.05], ["Ir", -0.02, 1, 10, 2.55, 2.73, 15.9, -0.01], ["Ir", 0.71, 1, 9, 2.43, 2.68, 15.6, 0.02], ["Ir", -1.31, 1, 10, 2.43, 2.67, 14.4, -0.01], ["Ir", 2.2, 1, 10, 2.55, 2.68, 15.3, 0.0], ["Ir", 1.25, 1, 11, 2.59, 2.65, 13.6, -0.01], ["Ir", 1.35, 1, 11, 2.64, 2.74, 15.5, -0.03], ["Ir", -1.54, 1, 11, 2.7, 2.72, 15.3, 0.03], ["Ir", -2.39, 1, 11, 2.71, 2.72, 15.1, 0.01], ["Ir", -2.01, 1, 11, 2.68, 2.7, 14.8, 0.04], ["Ir", 1.79, 1, 11, 2.66, 2.7, 14.8, -0.02], ["Ir", "bulk", null, 12, 2.72, 2.72, 14.2, 0.0]]}, "r²SCAN_other_forms": [{"repeat_in_coincidence_cells": 1, "boundary_energy_J_m2": 1.46, "excess_volume_A3_per_A2": 0.32}, {"repeat_in_coincidence_cells": 1, "boundary_energy_J_m2": 1.538, "excess_volume_A3_per_A2": 0.32}], "r²SCAN_structure": {"about": "The relaxed bicrystal, in Cartesian Å. One boundary lies at z = 12.08, and the other at about -2.", "cell": [[2.719, 0.0, 0.0], [-1.359, 13.526, 0.0], [0.0, -6.358, 24.167]], "atoms": ["Ir 0.68 0.50 0.45", "Ir -0.68 10.18 0.83", "Ir 2.04 6.33 1.21", "Ir 2.04 2.55 1.56", "Ir 0.68 12.25 1.99", "Ir 0.68 8.40 2.38", "Ir 0.68 4.57 2.75", "Ir 0.68 0.77 3.14", "Ir -0.68 10.45 3.53", "Ir -0.68 6.62 3.92", "Ir 2.04 2.80 4.32", "Ir 2.04 -1.02 4.70", "Ir 0.68 8.68 5.09", "Ir 0.68 4.85 5.44", "Ir 0.68 1.02 5.83", "Ir -0.68 10.72 6.21", "Ir -0.68 6.90 6.60", "Ir 2.04 3.07 7.00", "Ir 2.04 -0.77 7.39", "Ir 0.68 8.96 7.78", "Ir 0.68 5.12 8.15", "Ir 0.68 1.28 8.54", "Ir -0.68 10.97 8.96", "Ir -0.68 7.20 9.31", "Ir 2.04 3.35 9.69", "Ir 2.04 -0.50 10.08", "Ir 0.68 9.20 10.54", "Ir 0.68 5.46 10.77", "Ir 0.68 1.53 11.18", "Ir 0.68 -2.26 11.62", "Ir -0.68 7.39 12.06", "Ir 0.68 4.12 12.80", "Ir 2.04 1.95 13.34", "Ir 0.68 -0.31 13.43", "Ir 2.04 -2.60 13.88", "Ir -0.68 8.64 14.28", "Ir 0.68 6.31 14.33", "Ir -0.68 3.99 15.04", "Ir 0.68 1.62 15.60", "Ir 2.04 -0.68 15.82", "Ir 0.68 -2.98 16.19", "Ir 0.68 8.22 16.55", "Ir -0.68 5.93 16.80", "Ir 0.68 3.58 17.35", "Ir 2.04 1.24 17.89", "Ir 0.68 -1.05 18.14", "Ir 2.04 -3.38 18.50", "Ir -0.68 7.85 18.87", "Ir 0.68 5.55 19.09", "Ir -0.68 3.18 19.66", "Ir 0.68 0.86 20.37", "Ir 2.04 -1.47 20.41", "Ir 0.68 -3.75 20.82", "Ir 0.68 7.48 21.26", "Ir -0.68 5.21 21.36", "Ir 0.68 3.05 21.90", "Ir 2.04 -0.22 22.63", "Ir 2.04 -4.09 23.07", "Ir 0.68 5.64 23.52", "Ir 0.68 1.71 23.92", "Ir 0.68 -2.03 24.15"]}, "notes_on_the_results": {"doubts": ["The grains are distorted even in their middles (an atom's neighbours lie up to 0.13 Å from their places), so the two boundaries interact. ", "Its other forms may differ from it only in their grains' thickness."]}, "run_times": ["search for the boundary's low forms, on the learned potential NEP89 (in LAMMPS) and the learned potential PET-MAD, 4 runs: 527 to 1,096 s each on 16 vCPUs (AMD EPYC, Intel Xeon).", "r²SCAN relaxation of the bulk, in our DFT code (1 atoms): 14 s on 16 vCPUs (AMD EPYC).", "r²SCAN relaxation of one form of the boundary, with single points of it and of the perfect crystal, in our DFT code, 3 runs (61 to 66 atoms): 314 to 475 s each on 16 vCPUs (AMD EPYC).", "r²SCAN single points of the bicrystal and the perfect crystal, in our DFT code, 3 runs (61 to 66 atoms): 1,976 to 4,507 s each on 16 vCPUs (AMD EPYC).", "search for the weakest cut, on the learned potential PET-MAD (61 atoms): 67 s on 16 vCPUs (AMD EPYC).", "r²SCAN relaxation and single point of the cleaved cell, in our DFT code, 2 runs (61 atoms): 2,224 to 4,882 s each on 16 vCPUs (AMD EPYC).", "PBEsol relaxation of the bulk, in our DFT code (1 atoms): 16 s on 16 vCPUs (AMD EPYC).", "PBEsol single points of the bicrystal and the perfect crystal, in our DFT code (31 atoms): 782 s on 16 vCPUs (AMD EPYC).", "PBEsol single point of the cleaved cell, in our DFT code (61 atoms): 803 s on 16 vCPUs (AMD EPYC).", "RPBE relaxation of the bulk, in our DFT code (1 atoms): 12 s on 16 vCPUs (AMD EPYC).", "RPBE single points of the bicrystal and the perfect crystal, in our DFT code (31 atoms): 750 s on 16 vCPUs (AMD EPYC).", "RPBE single point of the cleaved cell, in our DFT code (61 atoms): 883 s on 16 vCPUs (AMD EPYC)."]}